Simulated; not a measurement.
{"film": "amorphous In–Ga–Zn oxide (In:Ga:Zn = 1:3:6)", "defect": "one H in an oxygen vacancy", "method": "Plane-wave PAW DFT in VASP 6.6.1, with the potentials In_d, Ga_d_GW, Zn, O and H, at 450 eV, in a periodic amorphous cell of about 72 metal atoms, made self-consistent at the one k-point (¼, ¼, ¼). Each run begins with a rough one in PBEsol, which in a charged cell gives a BRMIX warning, as it starts from neutral atoms. Every run is a single point at a structure that r²SCAN relaxed in our DFT code, in a cell that a learned potential had quenched. A defect's structure is a minimum from a search about one site. It needn't be the lowest there, nor its charge the stable one. The cell has one defect for about 100 O, and a uniform background cancels any charge. Its O are matched to the perfect film's by the least movement, which also names any vacant site, and a distance from the defect is from the nearest of that site and its H. r²SCAN and LAK are meta-GGAs, and HSE06 is a screened hybrid. A quadrupole coupling, as NMR sees it, is C_Q = eQV_zz/h, where V_zz is the largest principal value in size of the electric field gradient at the nucleus, with the atoms at rest and no spin. η is that tensor's asymmetry, from 0 to 1, and near 1 the sign of C_Q means little. Q is 2.85783 for ²H, −25.58 for ¹⁷O, 772 for ¹¹⁵In, 107 for ⁷¹Ga and 122 for ⁶⁷Zn, in mb (Pyykkö, Mol. Phys. 116, 1328, 2018), the last good to 8%. The cores are frozen, so their polarisation is left out. The atoms described are any H, any hydroxyl's O, the nearest metal to any H on metal and, where electrons are trapped, the nearby metal or pair of metals whose spheres gain most s electrons in r²SCAN. Beside an H, those must also match the metals that hold the electrons in our DFT code. If that leaves no O or no metal, the most changed one is added, which is that within 4 Å whose 1s level the defect moves most, up or down. In, Ga and Zn count as bonded to O within 2.65, 2.35 and 2.5 Å, and to H within 2.45, 2.2 and 2.25, and H to O within 1.3.", "film's_making": "The film is modelled by 8 cubic, periodic and stoichiometric cells of 154 atoms, with no surface and no hydrogen of their own. A learned potential cooled each from a melt, at 10 K/ps from 1,900 to 700 K, at no pressure. r²SCAN relaxed the cells to zero pressure, though a cube keeps a shear stress of about 1 GPa, and aged them: it put a vacancy (neutral, and +2) or a proton at each O, or a hydride beside each metal atom, relaxed, undid that and relaxed again, and kept any form that was over 0.04 eV lower with no O–O or metal–metal bond. A wider search can still find lower ones. A sputtered or ALD film isn't made so, and its structure may differ.", "known_errors": "Against PySCF's r²SCAN with all electrons in 11 small molecules, the gradients at In, Ga and Zn were on average 10 to 12% too small with the usual potentials, and 2 to 4% with semicore ones, which free the next s and p shells. With either they were about 4% too small at O, and 3% too large at H. In four cells of amorphous InGaZnO₄, semicore potentials raised In's by 10%, Ga's by 9% and Zn's by 4%. No value here is corrected for that. In five defects' cells with the usual potentials, a cutoff of 600 eV or four k-points moved an element's in r²SCAN by under 1% on average. No larger cell was tried, and no second code has repeated a film.", "lab_check": "Against seven measured couplings of Zn, Ga and O in crystalline oxides and hydroxides, r²SCAN's median miss was 20%, which misses our bar of 15%, LAK's 20% and HSE06's 18%. r²SCAN's were 20 to 26% too small at three Ga, 43% at the one Zn, and up to 17% too large at three O. With semicore potentials, which we tried afterwards, its median miss was 18%. We found none at In or H, or in a film.", "series": "Quadrupole couplings: single H atoms in oxygen vacancies in amorphous In–Ga–Zn oxide (In:Ga:Zn = 1:3:6)", "cell": {"name": "cell 5, site 132, from a later search", "atoms_with_no_defect": "In7 Ga21 Zn42 O84", "side_Å": 12.36, "film's_density_g/cm³": 5.44}, "charge": "−1", "hydrogen_is": "H on metal", "metals_about_the_vacant_site_in_the_perfect_film": "InGaZn2", "atoms_within_4_Å_of_the_defect_or_described_below,_by_their_numbers_in_this_cell,_xyz_in_Å": "the vacant site: -0.43 1.05 -0.67; H 153: 0.00 0.00 0.00; Zn 63: -0.47 1.01 1.22; Zn 48: 0.74 -0.34 -1.44; Ga 26: -2.27 1.78 -0.99; In 6: -0.09 2.67 -2.06; Zn 68: -1.84 -1.34 -0.54; O 114: -0.34 -1.96 -1.66; O 148: -2.34 1.66 0.98; O 137: 2.21 0.09 1.45; O 109: -2.98 0.05 -1.22; O 96: -0.29 -0.08 2.80; O 81: 1.73 2.97 -0.90; Ga 9: 1.18 -1.10 2.41; O 117: 2.39 -1.49 -1.04; O 116: 1.35 0.44 -3.04; O 151: 0.78 -2.59 1.41; O 82: -2.15 1.90 -3.13; O 75: 0.00 2.79 1.99; O 86: -2.45 -1.76 1.29; Zn 49: 1.14 -3.07 -0.53; Ga 22: 3.44 -0.09 -0.12; O 98: -0.66 4.56 -0.95; Zn 65: 1.40 3.65 0.89; Zn 41: -1.91 3.34 1.95; Zn 62: -2.99 0.22 -3.34; O 76: -3.48 3.28 -1.07; O 150: 0.43 3.03 -4.03", "about_this_form": ["A wider search in r²SCAN has since found a lower form at this site and charge.", "In r²SCAN this form's highest filled level lies over the conduction edge or within 0.3 eV of it, so in a larger cell the band may take its electrons.", "Its H is bonded as at charge +1, and metals nearby trap the two further electrons. Except in Ga-rich films with no In, such forms nearly always lie over their site's form at +1 in HSE06, even with the Fermi level at the conduction edge."], "nuclei": [{"nucleus": "²H of atom 153", "is": "an H on metal", "neighbours_(and_how_many_O_each_metal_has)": "Zn at 1.65 Å (3 O), Zn at 1.66 Å (3 O); nearest O at 2.59 and 2.65 Å", "C_Q_MHz": {"r²SCAN": 0.089, "LAK": 0.091, "HSE06": 0.092}, "η": {"r²SCAN": 0.1, "LAK": 0.09, "HSE06": 0.1}}, {"nucleus": "¹⁷O of atom 82", "is": "the most changed O within 4 Å", "neighbours_(and_how_many_O_each_metal_has)": "Zn at 1.89 Å (4 O), Zn at 1.91 Å (4 O), Ga at 2.15 Å (4 O), In at 2.44 Å (4 O)", "from_the_defect_Å": 3.12, "in_the_perfect_film": "Zn at 1.97 Å (4 O), Ga at 2.02 Å (5 O), Zn at 2.10 Å (5 O), In at 2.16 Å (6 O)", "moved_from_there_Å": 0.47, "in_the_perfect_film_in_r²SCAN": {"C_Q_MHz": 4.17, "η": 0.44}, "C_Q_MHz": {"r²SCAN": 3.19, "LAK": 3.08, "HSE06": 3.28}, "η": {"r²SCAN": 0.49, "LAK": 0.54, "HSE06": 0.57}}, {"nucleus": "⁶⁷Zn of atom 63", "is": "the nearest metal to an H on metal", "neighbours": "O at 1.93, 1.99 and 2.00 Å; H at 1.65 Å; nearest metal Zn at 2.84 Å", "from_the_defect_Å": 1.65, "in_the_perfect_film": "O at 1.90, 1.92, 1.99 and 2.08 Å; nearest metal Zn at 2.83 Å", "moved_from_there_Å": 0.12, "in_the_perfect_film_in_r²SCAN": {"C_Q_MHz": -22.7, "η": 0.83}, "C_Q_MHz": {"r²SCAN": 17.3, "LAK": 17.8, "HSE06": 17.8}, "η": {"r²SCAN": 0.38, "LAK": 0.37, "HSE06": 0.37}}, {"nucleus": "¹¹⁵In of atom 6", "is": "a metal with a share of the trapped electrons", "neighbours": "O at 2.07, 2.18, 2.27 and 2.44 Å; nearest metal Ga at 2.59 Å", "from_the_defect_Å": 2.16, "in_the_perfect_film": "O at 2.09, 2.12, 2.16, 2.23, 2.25 and 2.53 Å; nearest metal Ga at 3.01 Å", "moved_from_there_Å": 0.27, "s_electrons_gained_in_r²SCAN": 0.16, "in_the_perfect_film_in_r²SCAN": {"C_Q_MHz": 273, "η": 0.77}, "C_Q_MHz": {"r²SCAN": 366, "LAK": 370, "HSE06": 389}, "η": {"r²SCAN": 0.86, "LAK": 0.92, "HSE06": 0.89}}, {"nucleus": "⁷¹Ga of atom 26", "is": "a metal with a share of the trapped electrons", "neighbours": "O at 1.88, 1.94, 1.98 and 2.15 Å; nearest metal In at 2.59 Å", "from_the_defect_Å": 2.0, "in_the_perfect_film": "O at 1.85, 1.92, 1.92, 2.02 and 2.03 Å; nearest metal Zn at 2.83 Å", "moved_from_there_Å": 0.26, "s_electrons_gained_in_r²SCAN": 0.09, "in_the_perfect_film_in_r²SCAN": {"C_Q_MHz": 15.4, "η": 0.32}, "C_Q_MHz": {"r²SCAN": -11.1, "LAK": -12.4, "HSE06": -11.5}, "η": {"r²SCAN": 0.53, "LAK": 0.5, "HSE06": 0.52}}], "other_atoms_within_4_Å": {"columns": "the atom (and its neighbours), its distance from the defect in Å, C_Q in MHz in the perfect film in r²SCAN, the same here in r²SCAN, LAK and HSE06, and η here in r²SCAN", "rows": ["Zn 48 (3 O and 1 H, was 4 O) 1.66 23.7 -23.6 -23.9 -24.6 0.32", "Zn 68 (4 O) 2.34 31.7 31.1 31.7 31.5 0.25", "O 114 (Zn4) 2.59 1.77 1.62 1.62 1.61 0.94", "O 148 (GaZn3) 2.59 2.51 -1.88 -1.68 -1.81 0.85", "O 137 (Ga3) 2.65 3.71 4.77 4.52 4.90 0.70", "O 109 (GaZn3) 2.79 3.11 3.24 3.09 3.34 0.40", "O 96 (InGaZn) 2.82 3.38 2.95 2.77 3.11 0.32", "O 81 (InGaZn) 2.90 5.27 5.04 4.76 5.08 0.34", "Ga 9 (4 O) 2.90 10.0 12.7 12.8 13.4 0.41", "O 117 (Ga2Zn2) 3.00 3.64 3.79 3.68 3.89 0.46", "O 116 (GaZn2, was InGaZn2) 3.04 4.81 5.06 4.69 5.26 0.50", "O 151 (Ga2Zn) 3.05 5.43 5.35 5.07 5.53 0.74", "O 75 (GaZn3) 3.21 -2.92 -2.81 -2.73 -2.92 0.07", "O 86 (InGaZn) 3.28 4.95 4.83 4.51 5.02 0.33", "Zn 49 (5 O) 3.32 12.8 12.6 13.1 12.7 0.63", "Ga 22 (5 O) 3.44 -16.5 -14.4 -14.6 -15.2 0.71", "O 98 (InGa2) 3.53 4.83 4.34 3.96 4.54 0.80", "Zn 65 (4 O) 3.54 10.8 12.3 12.4 12.5 0.67", "Zn 41 (4 O) 3.78 19.9 22.1 22.5 22.5 0.43", "Zn 62 (4 O) 3.79 22.5 26.6 27.0 27.6 0.81", "O 76 (Ga2Zn) 3.80 5.14 4.84 4.54 5.00 0.67", "O 150 (In2Zn, was In2Zn2) 3.99 3.94 5.15 4.80 5.40 0.94"]}, "run_times": ["r²SCAN ground state, with core levels and field gradients, in VASP, 2 runs (154 atoms): 379 to 549 s each on 16 vCPUs (AMD EPYC).", "LAK ground state, with core levels and field gradients, in VASP (154 atoms): 528 s on 16 vCPUs (AMD EPYC).", "HSE06 ground state, with core levels and field gradients, in VASP (154 atoms): 1,861 s on 16 vCPUs (AMD EPYC)."]}